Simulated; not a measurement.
{"formula": "PrCoGe", "space_group": "P4/nmm", "property": "magnetic moments under pressure", "method": {"name": "r²SCAN, from cells of slightly less and more volume with the shape and atoms relaxed, at 0 K", "program": "our DFT code", "known_error": "In our tests of r²SCAN on three strongly magnetic metals, the net moment's fall with pressure was within 12% of the measured one in two of them, but three times too small in YFe₂, and in 29 crystals whose d ln m/d ln V was 1 or more, another meta-GGA found no magnetic order in half, and typically differed by a factor of two in the rest; none of those tests used our PAW files with 4f in the core."}, "notes": ["The remaining notes are on the crystal's structure and ground state.", "Pr is calculated as trivalent, with its 4f electrons held in the core, so their moment and levels are left out. Its PAW file is pslibrary's, regenerated with an added f projector that was set by agreement with VASP.", "r²SCAN puts the magnetic metals Cr, Fe and Co too low in energy beside many of their compounds, so one that has been made can seem unstable, most of all where that element is among its competing phases.", "r²SCAN can give a metal moments that are too large, or that the real one lacks, and can choose the wrong order."], "caution": "The crystal's structure or ground state is in some doubt; see the notes after the results.", "values": {"log_moment_slope_with_log_volume": 1.04, "hydrostatic_bulk_modulus_GPa": 71.7}, "structure": {"origin_choice": 2, "cell": {"a": 4.297, "c": 6.674}, "sites": [["Pr", "2c", 0.25, 0.25, 0.3057], ["Co", "2a", 0.75, 0.25, 0], ["Ge", "2c", 0.25, 0.25, 0.8123]], "relaxed_in": "r²SCAN", "starting_structure": "a measured one from the Crystallography Open Database"}, "ground_state": {"method": "r²SCAN", "program": "our DFT code", "energy_above_hull_meV_per_atom": 35, "magnetic_order_without_4f_moments": "antiferromagnetic"}, "notes_on_the_results": {"notes": ["With 2% less and more volume (steps of 0.02 in ln V), and the shape and atoms relaxed, in the same magnetic order, the pressure changes by +1.50 and −1.37 GPa, which is a bulk modulus of 71.7 GPa. Each 1% of volume changes a by 0.32% and c by 0.37%.", "The integral of the spin density's size, which is 0.63 μB per atom, changes by −2.20% when squeezed and by +1.96% when stretched, so d ln m/d ln V is 1.04.", "The remaining notes are on the crystal's structure and ground state.", "In its magnetic order, a distortion shifts atoms by up to 0.04 Å, which is averaged out in the structure that is given."]}, "run_times": {"this_property": ["Our DFT code, r²SCAN relaxation in a fixed cell, 9 runs (24 atoms, 192 k-points, spin-polarised): from 69 s (2 steps) to 2.5 min (5 steps) on 16 vCPUs (AMD EPYC), summing to 16 min."]}}